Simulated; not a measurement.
{"formula": "Ra2ScTaO6", "space_group": "Fm-3m", "property": "relaxed structure and formation energy", "method": {"name": "r²SCAN", "program": "dft", "known_error": "On oxides and halides in our tests, it missed measured formation enthalpies by 0.07 eV per atom and volumes by 1% on average."}, "notes": ["A learned potential took the relaxation's first steps, and DFT finished it. No distortion of lower symmetry was looked for, except any that an order of spins or orbitals brings, so the crystal may be unstable against one.", "The values with spin–orbit coupling rest on a further run, with no atom moved. All the others leave it out.", "The hull is built from a list of measured and predicted phases of these elements, in the same method. Most of those were relaxed by a learned potential and then loosely by DFT, which in a few left the potential's cell as it was.", "In our tests the cohesive energies of 22 transition metals missed by 0.4 eV per atom on average, and a compound carries its elements' errors in proportion.", "The formation energy is relative to bcc Ra, hcp Sc (ferromagnetic in r²SCAN, unlike the real metal; the moments lower that metal by about 40 meV per Sc atom), bcc Ta and O₂ molecules.", "Our list of phases has no other structure of this formula, so none was compared.", "Nearly all the compounds of Ra from which the hull is built are copies of like elements' compounds, so a missing competing phase is likelier than usual.", "Radium has no stable isotope, so this crystal is radioactive.", "In a wide-gap oxide of Ti, V, Nb, Ta, Mo or W, the gap in r²SCAN is typically 0 to 15% below the measured edge of absorption, by our tests.", "With spin–orbit coupling a gap in r²SCAN is usually too narrow, so it needn't be nearer the real one than the gap without."], "values": {"formation_energy_eV_per_atom": -3.404, "energy_above_hull_meV_per_atom": 0, "cohesive_energy_eV_per_atom": 6.6, "band_gap_eV": 3.63, "gap_is_direct": true, "least_direct_gap_eV": 3.63, "density_g_per_cm3": 8.88, "volume_Å3_per_atom": 14.47, "magnetic_order": "none", "formation_energy_with_spin_orbit_eV_per_atom": -3.401, "band_gap_with_spin_orbit_eV": 3.52, "least_direct_gap_with_spin_orbit_eV": 3.52, "dimensions_of_bonding": 3, "is_polar": false, "nearest_neighbours_Å": {"Ta–O": 2.01, "Sc–O": 2.15, "Ra–O": 2.95}, "neighbours": {"Ra": "12 O at 2.95 Å [RaO₁₂ cuboctahedron]", "Sc": "6 O at 2.15 Å [ScO₆ octahedron]", "Ta": "6 O at 2.01 Å [TaO₆ octahedron]", "O": "1 Ta at 2.01 Å, 1 Sc at 2.15 Å (Ta–O–Sc 180°) and 4 Ra at 2.95 Å"}, "shortest_distances_of_other_pairs_Å": {"Ra–Sc": 3.61, "Ra–Ta": 3.61}, "lowest_mixture_of_other_formulas": [{"formula": "Ra4Ta2O9", "space_group": "P6_3/m", "share_of_atoms": 0.75, "formation_energy_eV_per_atom": -3.137, "structure_is_by_analogy": true}, {"formula": "Sc2O3", "space_group": "Ia-3", "share_of_atoms": 0.25, "formation_energy_eV_per_atom": -3.857, "structure_is_from": "the Materials Project"}], "energy_above_that_mixture_meV_per_atom": -87}, "structure": {"cell": {"a": 8.333}, "sites": [["Ra", "8c", 0.25, 0.25, 0.25], ["Sc", "4a", 0, 0, 0], ["Ta", "4b", 0.5, 0.5, 0.5], ["O", "24e", 0.2585, 0, 0]], "relaxed_in": "r²SCAN", "before_relaxation": {"source": "a guess, made by putting other elements into another crystal's structure, with its cell estimated from like compounds, by learned potentials and a fit to DFT's volumes", "space_group": "Fm-3m", "cell": {"a": 8.355}, "sites": [["Ra", "8c", 0.25, 0.25, 0.25], ["Sc", "4a", 0, 0, 0], ["Ta", "4b", 0.5, 0.5, 0.5], ["O", "24e", 0.2591, 0, 0]]}}, "notes_on_the_results": {"notes": ["Through its 12 O, Ra shares faces with 6 Ra, 4 Sc and 4 Ta, and corners with 12 Ra. Through its 6 O, Sc shares faces with 8 Ra, and corners with 6 Ta. Through its 6 O, Ta shares faces with 8 Ra, and corners with 6 Sc.", "The relaxed crystal is itself among the listed phases, one built by analogy with a form of Ba₂ScTaO₆.", "No moments survive from a start with parallel spins.", "The band gap is direct, at Γ."]}, "run_times": {"relaxation_and_ground_state": ["The learned potential PET-MAD, first guess at the structure, which DFT may not use (10 atoms): 16 s on 4 vCPUs (AMD EPYC).", "r²SCAN single point, 3 runs (10 atoms): from 5 s (4×4×4 k-mesh) to 14 s (4×4×4 k-mesh, spin-polarised) on 4 vCPUs (Intel Xeon), summing to 28 s.", "r²SCAN relaxation (10 atoms, 4×4×4 k-mesh, 5 steps): 20 s on 4 vCPUs (Intel Xeon).", "r²SCAN single point with band energies, 2 runs (10 atoms, 4×4×4 k-mesh): 5 s (bands at 2 k-points) and 10 s (bands at 32 k-points) on 4 vCPUs (Intel Xeon).", "r²SCAN+SOC single point with band energies (10 atoms, 4×4×4 k-mesh, bands at 6 k-points): 39 s on 4 vCPUs (Intel Xeon).", "r²SCAN+SOC single point with band energies (10 atoms, 4×4×4 k-mesh, with a search for the band edges over many further k-points): 18 s on 16 vCPUs (AMD EPYC).", "Together these used 13 vCPU-minutes."]}}